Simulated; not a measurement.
{"formula": "Cu3WO6", "space_group": "Pa-3", "property": "refractive index and optical absorption", "method": {"name": "r²SCAN by independent particles, moved to HSE06's gap, without excitons, local fields, phonons or spin–orbit coupling", "program": "dft", "known_error": "We have no test on magnets, and in our tests on 54 other crystals with direct gaps over 1.2 eV, it missed the refractive index measured below the gap by 3% on average."}, "notes": ["The onsets share the error of HSE06's gap. In our tests on nine magnetic oxides of copper, HSE06's gap was always wider than the measured one, by 1.4 eV on average.", "Coordinates of k are in the reciprocal axes of the conventional cell.", "The remaining notes are on the crystal's structure and ground state.", "r²SCAN can choose the wrong magnetic order, or give one to a crystal that really has none."], "caution": "Some of these results are doubtful; see the notes after them.", "structure": {"cell": {"a": 9.777}, "sites": [["Cu", "24d", 0.0969, 0.2481, 0.8602], ["W", "8c", 0.384, 0.384, 0.384], ["O", "24d", 0.0385, 0.1951, 0.5552], ["O", "24d", 0.09, 0.7193, 0.6965]], "relaxed_in": "r²SCAN", "starting_structure": "a measured one from the Crystallography Open Database"}, "values": {"refractive_index_at_long_wavelengths": 2.23, "electronic_permittivity": 4.97, "refractive_index_at_589_nm": 2.34, "abbe_number": 13, "onset_of_direct_absorption_at_1_per_μm_eV": 3.51, "onset_above_band_gap_eV": 0.0, "onset_of_direct_absorption_at_10_per_μm_eV": 3.56, "direct_absorption_at_589_nm_per_μm": 0, "efficiency_of_an_ideal_solar_cell_0.5_μm_thick_by_direct_absorption_percent": 1.2}, "ground_state": {"method": "r²SCAN", "program": "dft", "energy_above_hull_meV_per_atom": 32, "magnetic_order": "antiferromagnetic"}, "notes_on_the_results": {"notes": ["Every transition is moved up by 2.33 eV, which makes the least direct gap 3.51 eV, as in HSE06. That is also its band gap.", "The transition across r²SCAN's least direct gap, at a point near k = (0.17, 0.17, 0.17), is weak: its Kane energy 2|p|²/m is 0.02 eV, as a mean over polarisations. That is summed over the 3 transitions within about 0.03 eV of the lowest. The first transition at that point whose mean Kane energy is 1 eV or more lies 2.74 eV higher. But absorption is strong just above that gap, so the transition across the least direct gap doesn't describe the edge.", "Up to 11 eV, the mean ε₂, smoothed, has peaks of 5.8 at 4.0 eV, 5.4 at 6.7 eV and 3.4 at 10.6 eV.", "The shift exceeds the gap that it corrects, so the strength of the absorption near the edge is uncertain. Where that absorption is strong, the index is uncertain too, even at long wavelengths. In a magnet one shift for all transitions is crude, and those within an ion's own shell, which colour many such crystals, are missing. If p, d or f levels of W form a band edge, spin–orbit coupling mixes them, which can brighten a weak or forbidden transition, though not one that parity forbids.", "The remaining notes are on the crystal's structure and ground state.", "Without a U, the gap in r²SCAN of a compound with moments on an open d shell can be several times too narrow."]}, "run_times": {"this_property": ["HSE06 single point with band energies (80 atoms, 4 k-points, bands at 2 k-points, spin-polarised): 2.4 min on 32 vCPUs (AMD EPYC).", "r²SCAN single point with independent-particle optics, 2 runs (80 atoms, 54 k-points, spin-polarised): 6.2 min (1 k-point for the optics, 138 empty bands) and 71 min (252 empty bands) on 16 vCPUs (AMD EPYC).", "Together these used 22 vCPU-hours."]}}